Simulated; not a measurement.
{"formula": "C18H10N2O2S2", "space_group": "Cc", "property": "band gap", "method": {"name": "HSE06, without phonons or spin–orbit coupling, but for the values that name the coupling", "program": "dft", "known_error": ""}, "notes": ["Coordinates of k are in the reciprocal axes of the conventional cell."], "structure": {"cell": {"a": 7.976, "b": 24.107, "c": 7.188, "beta": 92.46}, "sites": [["C", "4a", 0, 0.0054, 0], ["C", "4a", 0.0271, 0.0958, 0.5072], ["C", "4a", 0.0376, 0.3046, 0.2551], ["C", "4a", 0.1693, 0.0097, 0.0628], ["C", "4a", 0.1619, 0.4929, 0.8733], ["C", "4a", 0.1954, 0.0911, 0.566], ["C", "4a", 0.2055, 0.1654, 0.1025], ["C", "4a", 0.2083, 0.2186, 0.8001], ["C", "4a", 0.2323, 0.4548, 0.3999], ["C", "4a", 0.2421, 0.0645, 0.095], ["C", "4a", 0.2636, 0.0383, 0.5923], ["C", "4a", 0.2616, 0.4463, 0.9078], ["C", "4a", 0.2944, 0.1878, 0.9379], ["C", "4a", 0.2937, 0.2352, 0.6447], ["C", "4a", 0.3988, 0.4478, 0.4623], ["C", "4a", 0.4299, 0.4521, 0.9719], ["C", "4a", 0.464, 0.1773, 0.9158], ["C", "4a", 0.469, 0.3925, 0.4904], ["H", "4a", 0.0375, 0.3452, 0.5211], ["H", "4a", 0.0329, 0.4877, 0.8244], ["H", "4a", 0.0776, 0.2293, 0.8155], ["H", "4a", 0.1006, 0.1923, 0.1329], ["H", "4a", 0.1698, 0.3129, 0.2365], ["H", "4a", 0.1562, 0.4182, 0.373], ["H", "4a", 0.2308, 0.2595, 0.5356], ["H", "4a", 0.2731, 0.1274, 0.5893], ["H", "4a", 0.2922, 0.1615, 0.2232], ["H", "4a", 0.3948, 0.0345, 0.6357], ["O", "4a", 0.3889, 0.072, 0.1484], ["O", "4a", 0.391, 0.3497, 0.4559], ["N", "4a", 0.1355, 0.1099, 0.0634], ["N", "4a", 0.4547, 0.2231, 0.6189], ["S", "4a", 0.1937, 0.3784, 0.878], ["S", "4a", 0.4205, 0.3422, 0.9685]], "relaxed_in": "r²SCAN+rVV10", "starting_structure": "a measured one from the Crystallography Open Database"}, "values": {"band_gap_eV": 2.35, "gap_type": "indirect, but nearly direct", "valence_top_at": "zone-boundary point k = (0.5, 0.5, 0)", "conduction_bottom_at": "Γ", "least_direct_gap_eV": 2.36, "least_direct_gap_at": "zone-boundary point k = (0, 1, 0)", "band_gap_with_spin_orbit_eV": 2.35}, "ground_state": {"method": "r²SCAN+rVV10", "program": "dft", "energy_above_hull_meV_per_atom": 210, "band_gap_eV": 1.84, "magnetic_order": "none"}, "notes_on_the_results": {"notes": ["Spin–orbit coupling doesn't change the gap in r²SCAN on this structure, and so is taken not to change HSE06's."]}, "run_times": {"this_property": ["HSE06 single point with band energies (68 atoms, 15 k-points, bands at 5 k-points): 68 s on 32 vCPUs (Intel Xeon).", "r²SCAN single point, 2 runs (68 atoms): 14 s (15 k-points) and 60 s (60 k-points) on 16 vCPUs (Intel Xeon).", "r²SCAN single point with band energies, 2 runs (68 atoms, 15 k-points): 58 s (bands at 51 k-points) and 64 s (bands at 31 k-points) on 16 vCPUs (Intel Xeon).", "r²SCAN+SOC single point with band energies (68 atoms, 15 k-points, with a search for the band edges over many further k-points): 5.5 min on 16 vCPUs (Intel Xeon).", "Together these used 3.0 vCPU-hours.", "Of these, the runs added for a study of the band edges with spin–orbit coupling (methods run: r²SCAN, r²SCAN+SOC) used 2.4 vCPU-hours.", "A calculation may also rest on runs that weren't added for it."]}}